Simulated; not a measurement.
{"formula": "RbMgNiCl6", "space_group": "C2", "property": "electric field gradients and quadrupole couplings", "method": {"name": "r²SCAN+U+rVV10 (U = 2.4 eV on Ni)", "program": "our DFT code", "known_error": "In our tests on 74 crystals, none a known magnet or with a U, 83 quadrupole couplings lay typically 10% from the measured ones, but small ones can be far off, and in four salts with nearly degenerate d orbitals Fe's Mössbauer splittings were mostly 1.6 to 3 times too large."}, "notes": ["The gradients are for atoms at rest. Vzz is the tensor's principal value of largest size. A coupling is the size of eQVzz/h, for the isotope's tabulated quadrupole moment Q (Stone, IAEA, INDC(NDS)-0833, 2021). A site's number counts its element's sites in the structure's order.", "The gradient at Ni is less sure than the known error says. In our repeats of gradients over 0.3 × 10²¹ V/m² that passed our other checks, our DFT code's and VASP's sizes differed by over a quarter at 17 of 48 sites of Ni and 12 of 44 of Ir, against 4% of all others.", "The gradients are those of the magnetic state, whose order, uneven filling of the orbitals or slight distortion can give a site a gradient or an asymmetry that the structure's symmetry forbids. Where it makes a site's atoms differ, the largest is given. An NQR line leaves out the hyperfine field of that order, which would split it.", "The remaining notes are on the crystal's structure and ground state.", "In our tests on five chlorides and bromides, the gap in r²SCAN with a U was up to 1.5 eV too narrow.", "r²SCAN+U+rVV10 can choose the wrong magnetic order, or give one to a crystal that really has none."], "caution": "Some of these results are doubtful; see the notes after them.", "values": {"sites": {"Rb": {"Vzz_1e21_V_per_m2": -4.0, "asymmetry": 0.16, "isotope": "87Rb", "quadrupole_coupling_size_MHz": 12.9, "highest_NQR_line_MHz": 6.48}, "Mg": {"Vzz_1e21_V_per_m2": 0.66, "asymmetry": 0.83, "isotope": "25Mg", "quadrupole_coupling_size_MHz": 3.19, "highest_NQR_line_MHz": 0.866}, "Ni": {"Vzz_1e21_V_per_m2": -2.77, "asymmetry": 0.09, "isotope": "61Ni", "quadrupole_coupling_size_MHz": 10.9, "highest_NQR_line_MHz": 5.44}, "Cl1": {"Vzz_1e21_V_per_m2": 20.4, "asymmetry": 0.33, "Vzz_axis": "towards a neighbouring Ni", "isotope": "35Cl", "quadrupole_coupling_size_MHz": 40.3, "highest_NQR_line_MHz": 20.5}, "Cl2": {"Vzz_1e21_V_per_m2": 19.4, "asymmetry": 0.44, "Vzz_axis": "towards a neighbouring Ni", "isotope": "35Cl", "quadrupole_coupling_size_MHz": 38.3, "highest_NQR_line_MHz": 19.8}, "Cl3": {"Vzz_1e21_V_per_m2": 6.36, "asymmetry": 0.97, "isotope": "35Cl", "quadrupole_coupling_size_MHz": 12.6, "highest_NQR_line_MHz": 7.2}}}, "structure": {"cell": {"a": 6.411, "b": 10.413, "c": 7.311, "beta": 92.71}, "sites": [["Rb", "2a", 0, 0, 0], ["Mg", "2b", 0, 0.6713, 0.5], ["Ni", "2b", 0, 0.3256, 0.5], ["Cl", "4c", 0.1371, 0.4821, 0.6805], ["Cl", "4c", 0.1727, 0.1778, 0.6763], ["Cl", "4c", 0.2002, 0.8118, 0.7036]], "relaxed_in": "r²SCAN+U+rVV10 (U = 2.4 eV on Ni)", "starting_structure": "a calculated one from the Alexandria database"}, "ground_state": {"method": "r²SCAN+U+rVV10", "program": "our DFT code", "energy_above_hull_meV_per_atom": 111, "magnetic_order": "antiferromagnetic"}, "notes_on_the_results": {"notes": ["By Löwdin's projections, Cl1's p orbital along the axis of Vzz holds 1.62 electrons, and the two across it 1.95 each on average; Cl2's p orbital along the axis of Vzz holds 1.64 electrons, and the two across it 1.95 each on average; Cl3's p orbital along the axis of Vzz holds 1.83 electrons, and the two across it 1.93 each on average. These counts move charge from anions to cations, so they compare only between sites with like neighbours, and to about 0.03 electron. In our tests such counts followed large changes of a gradient, but not always those of about 10%.", "Where the asymmetry is near 1, Vzz's sign and axis say little.", "The remaining notes are on the crystal's structure and ground state.", "The electrons with a U may settle in several states, and this is the lowest that a search found in this cell."]}, "run_times": {"this_property": ["Our DFT code, r²SCAN+U+rVV10 single point with electric field gradients (18 atoms, 96 k-points, spin-polarised): 57 s on 16 vCPUs (Intel Xeon).", "Our DFT code, r²SCAN+U+rVV10 single point (18 atoms, 96 k-points, spin-polarised): 65 s on 16 vCPUs (Intel Xeon).", "Together these used 33 vCPU-minutes."]}}